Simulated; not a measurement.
{"formula": "KLiCrO4", "space_group": "Pna2_1", "property": "relaxed structure and formation energy", "method": {"name": "r²SCAN", "program": "dft", "known_error": "On oxides and halides in our tests, it missed measured formation enthalpies by 0.07 eV per atom and volumes by 1% on average. Its competing phases and elements may have used any of our builds. Put on one zero, their energies agreed within 0.13 meV per atom in nine of ten, but about one magnetic run in fifty ended in another state."}, "notes": ["A learned potential took the relaxation's first steps, and DFT finished it. No distortion of lower symmetry was looked for, except any that an order of spins or orbitals brings, so the crystal may be unstable against one.", "The hull is built from a list of measured and predicted phases of these elements, in the same method. Most of those were relaxed by a learned potential and then loosely by DFT, which in a few left the potential's cell as it was.", "In our tests the cohesive energies of 22 transition metals missed by 0.4 eV per atom on average, and a compound carries its elements' errors in proportion.", "A label such as K1 counts that element's sites, in the structure's order.", "The formation energy is relative to bcc K, bcc Li, antiferromagnetic bcc Cr and O₂ molecules.", "Our list of phases has no other structure of this formula, so none was compared.", "In a chromate or an alkali metal's vanadate, the gap in r²SCAN can be too wide, as four were by 15 to 23% in our tests."], "values": {"formation_energy_eV_per_atom": -2.153, "energy_above_hull_meV_per_atom": 0, "cohesive_energy_eV_per_atom": 4.62, "band_gap_eV": 3.12, "gap_is_direct": true, "least_direct_gap_eV": 3.12, "density_g_per_cm3": 2.6, "volume_Å3_per_atom": 14.79, "magnetic_order": "none", "dimensions_of_bonding": 3, "is_polar": true, "nearest_neighbours_Å": {"Cr–O": 1.62, "Li–O": 1.91, "K–O": 2.67}, "neighbours": {"K1": "8 O at 2.74 to 3.05 Å", "K2": "8 O at 2.67 to 3.22 Å [1 more O at 3.36 Å]", "Li1 and Li2": "4 O at 1.91 to 2.00 Å [LiO₄ tetrahedron, angles 102 to 123°]", "Cr1 and Cr2": "4 O at 1.62 to 1.66 Å [CrO₄ tetrahedron]", "O1, O4, O7 and O8": "1 Cr at 1.63 to 1.65 Å, 1 Li at 1.91 to 1.97 Å and 2 K at 2.74 to 3.05 Å", "O2 and O5": "1 Cr at 1.66 Å, 2 Li at 1.92 to 2.00 Å and 1 K at 2.94 to 3.22 Å", "O3": "1 Cr at 1.62 Å and 3 K (1 at 2.67, 1 at 2.69 and 1 at 3.20 Å)", "O6": "1 Cr at 1.63 Å and 3 K (1 at 2.68, 1 at 2.77 and 1 at 2.80 Å)"}, "shortest_distances_of_other_pairs_Å": {"Li–Cr": 3.07, "Li–Li": 3.21, "K–Li": 3.4, "K–Cr": 3.44}, "lowest_mixture_of_other_formulas": [{"formula": "K2CrO4", "space_group": "Pnma", "share_of_atoms": 0.5, "formation_energy_eV_per_atom": -2.149, "structure_is_from": "the Materials Project"}, {"formula": "Li2CrO4", "space_group": "R-3", "share_of_atoms": 0.5, "formation_energy_eV_per_atom": -2.143, "structure_is_from": "the Materials Project"}], "energy_above_that_mixture_meV_per_atom": -7}, "measured": ["Measured at an unlisted temperature: a = 8.345 Å, b = 19.417 Å and c = 5.186 Å (Kristallografiya 33, 630, 1988; COD 1538755). The relaxed volume is 1.4% smaller. In the measured cell, the relaxed fractional coordinates put every atom within 0.04 Å of its measured place.", "Measured: volume 15.01 Å³/atom (diffraction)."], "structure": {"cell": {"a": 8.316, "b": 19.302, "c": 5.159}, "sites": [["K", "4a", 0.0213, 0.2356, 0], ["K", "4a", 0.1777, 0.5504, 0.5276], ["Li", "4a", 0.0029, 0.0566, 0.5439], ["Li", "4a", 0.193, 0.3444, 0.5428], ["Cr", "4a", 0.2026, 0.6768, 0.0438], ["Cr", "4a", 0.2171, 0.927, 0.5384], ["O", "4a", 0.0284, 0.6494, 0.1524], ["O", "4a", 0.0535, 0.9612, 0.6726], ["O", "4a", 0.1343, 0.4796, 0.0847], ["O", "4a", 0.1539, 0.1253, 0.6508], ["O", "4a", 0.1914, 0.9185, 0.2215], ["O", "4a", 0.2033, 0.6781, 0.7285], ["O", "4a", 0.2333, 0.7556, 0.1544], ["O", "4a", 0.2446, 0.352, 0.1712]], "relaxed_in": "r²SCAN", "before_relaxation": {"source": "a measured one from the Crystallography Open Database", "space_group": "Pna2_1", "cell": {"a": 8.345, "b": 19.417, "c": 5.186}, "sites": [["K", "4a", 0.0185, 0.2343, 0], ["K", "4a", 0.1776, 0.5515, 0.528], ["Li", "4a", 0.0034, 0.0573, 0.5437], ["Li", "4a", 0.1898, 0.3458, 0.5407], ["Cr", "4a", 0.2046, 0.6773, 0.0407], ["Cr", "4a", 0.218, 0.9275, 0.5375], ["O", "4a", 0.0305, 0.6505, 0.1543], ["O", "4a", 0.0536, 0.9614, 0.6752], ["O", "4a", 0.1335, 0.4807, 0.0855], ["O", "4a", 0.1527, 0.1256, 0.65], ["O", "4a", 0.1923, 0.9178, 0.2213], ["O", "4a", 0.204, 0.6792, 0.7265], ["O", "4a", 0.2354, 0.7563, 0.1539], ["O", "4a", 0.2431, 0.3528, 0.1714]]}}, "notes_on_the_results": {"notes": ["Through its 4 O, Li1 shares corners with 3 Li (Li–O–Li 112 to 115°) and 4 Cr. Through its 4 O, Li2 shares corners with 1 Li (Li–O–Li 112°) and 4 Cr. Through its 4 O, Cr1 shares corners with 3 Li. Through its 4 O, Cr2 shares corners with 5 Li. That count leaves out K.", "The relaxed crystal is itself among the listed phases, one from the Materials Project, and the Materials Project or the COD lists a sample in its space group.", "No moments survive from a start with parallel spins.", "The band gap is direct, at the zone-boundary point k = (0, 0, 0.5). The valence bands are as high at the zone-boundary point k = (0, 0.5, 0.5), to within 0.01 eV. Here k is in the reciprocal axes of the conventional cell."]}, "run_times": {"relaxation_and_ground_state": ["The learned potential PET-OMat, first guess at the structure, which DFT may not use (56 atoms): 17 s on 4 vCPUs (AMD EPYC).", "r²SCAN single point, 2 runs (56 atoms): 22 s (12 k-points, spin-polarised) and 27 s (48 k-points) on 16 vCPUs (AMD EPYC).", "r²SCAN relaxation (56 atoms, 12 k-points, 5 steps): 19 s on 16 vCPUs (AMD EPYC).", "r²SCAN single point with band energies, 3 runs (56 atoms, 12 k-points): from 18 s (bands at 8 k-points) to 43 s (bands at 37 k-points) on 16 vCPUs (AMD EPYC), summing to 96 s.", "Together these used 45 vCPU-minutes."]}}